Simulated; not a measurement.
{"formula": "Sr3Ac2UN6", "space_group": "C2/m", "property": "band gap", "method": {"name": "HSE06, without phonons or spin–orbit coupling, but for the values that name the coupling", "program": "dft", "known_error": "In our three tests on gaps that end in an empty f level, HSE06 without spin–orbit coupling lay 0 to 1.1 eV above the measured optical gap."}, "notes": ["The change that spin–orbit coupling makes to the gap is from HSE06 made self-consistent with it.", "Coordinates of k are in the reciprocal axes of the conventional cell.", "The remaining notes are on the crystal's structure and ground state.", "In our tests against measurement, r²SCAN bound U₂N₃ too strongly, by 0.12 to 0.15 eV per atom, though it had UN's formation energy right."], "values": {"band_gap_eV": 1.91, "gap_type": "indirect", "valence_top_at": "zone-boundary point k = (0, 0, 0.5)", "conduction_bottom_at": "zone-boundary point k = (0, 1, 0)", "least_direct_gap_eV": 2.07, "least_direct_gap_at": "zone-boundary point k = (0.5, 0.5, −0.5)", "band_gap_with_spin_orbit_eV": 1.82, "least_direct_gap_with_spin_orbit_eV": 1.88}, "structure": {"cell": {"a": 6.514, "b": 11.351, "c": 6.429, "beta": 109.68}, "sites": [["Sr", "2a", 0, 0, 0], ["Sr", "4g", 0, 0.3437, 0], ["Ac", "4h", 0, 0.1674, 0.5], ["U", "2d", 0, 0.5, 0.5], ["N", "4i", 0.2802, 0, 0.7098], ["N", "8j", 0.2118, 0.3586, 0.7114]], "relaxed_in": "r²SCAN", "starting_structure": "a calculated one from the Alexandria database"}, "ground_state": {"method": "r²SCAN", "program": "dft", "energy_above_hull_meV_per_atom": 0, "band_gap_eV": 1.31, "band_gap_with_spin_orbit_eV": 1.14, "magnetic_order": "none"}, "run_times": {"this_property": ["HSE06 single point with band energies (12 atoms, 80 k-points, bands at 6 k-points): 4.7 min on 32 vCPUs (Intel Xeon).", "HSE06 single point with band energies (12 atoms, 3×3×3 k-mesh, bands at 4 k-points): 82 s on 16 vCPUs (AMD EPYC).", "HSE06+SOC single point with band energies (12 atoms, 3×3×3 k-mesh, bands at 4 k-points): 9.2 min on 32 vCPUs (Intel Xeon).", "Together these used 7.8 vCPU-hours."]}}